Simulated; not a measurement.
{"property": "hyperfine couplings of a paramagnetic defect, as ESR and ENDOR would see them", "host": "β-Ga₂O₃", "formula": "Ga2O3", "defect": "As on a site of O", "symbol": "As_O", "charge": 2, "spin_S": "1/2", "lies_on": "site 1 of O's 3 kinds (3 Ga at a mean 1.91 Å in the crystal)", "method": "Every coupling is calculated by DFT, and not measured, in the plane-wave PAW program VASP 6.6.1 (a patched build), with the tensors as in Szász, Hornos, Marsman and Gali (Phys. Rev. B 88, 075202). Each is under its method's name: the screened hybrid HSE06; DD-PBE0, an unscreened hybrid with a share of 1/ε∞ = 0.265 of exact exchange (with ε∞ from r²SCAN in our DFT code); the meta-GGA r²SCAN; or the GGA PBEsol. With less exact exchange a trapped carrier tends to spread further. The cell has 170 sites, on r²SCAN's lattice from our DFT code, with the Γ point alone, a cutoff of 405 eV and the PAW files As_GW, Ga_d_GW and O. The starting structure and the spin came from an earlier search over sites, shapes and spins, in r²SCAN and HSE06 in our DFT code. HSE06 relaxed it at that spin, aiming at forces under 0.05 eV/Å. Each method was then made self-consistent at that one structure and spin, from HSE06's orbitals. The contact term includes VASP's perturbative term for the core's polarisation at O, which VASP finds with a GGA's potential in every method. It leaves out the frozen core's polarisation at As and Ga. The calculation is scalar-relativistic, with no spin–orbit coupling, and so has no g shift and no orbital term. It has no vibrations either. Nuclear spins, moments and abundances are from EasySpin's table, after Stone (IAEA INDC(NDS)-0658 and 0650).", "lab_check": "For nuclei other than transition-metal guests' own, the method passed its check against 73 measured couplings of 45 centres: HSE06's median error in a coupling's size was 7%, with 65 within 30%. DD-PBE0's was 7%, r²SCAN's 10% and PBEsol's 19%. HSE06's median error in 16 measured quadrupole couplings' sizes was 8%, and 58 of 71 centres had the point group of their source's model. Signs weren't checked, and many of the measured values were read from abstracts or from others' tables. Another 8 measured centres have no finished calculation.", "known_error": "In tests in HSE06 on a few centres, the largest coupling of the atom with the most spin changed by up to 7% in a cell twice as large (5 centres, in SiC, AlN, Si₃N₄ and HfO₂), by up to 3% with a higher cutoff and finer grids (9 centres), and by under 1% when relaxed further (10). In the first two of those tests, weaker couplings changed by up to 11% and 6%. All of those were at the Γ point. For five more centres in smaller cells of InGaZnO₄, In₂O₃ and ZnO, three of them at a mean-value point, the higher cutoff and finer grids changed none by over 4%. In narrower gaps the spin reaches further, and the errors are larger: for Se⁺ in Si, in PBEsol, 512 sites on a mesh changed the nearest Si's coupling by about 20%, and a weaker one by over a factor of two. Each PAW file was tested on a few small radicals or free ions, against all-electron X2C in PySCF in the same functional, with the coupling's operator by our own code. Each isotope below has VASP's error in a for the worst test with s-like spin, and for the worst with pure p or d spin, whose a comes from polarisation alone, where there was such a test. Those errors are percentages of the all-electron HSE06 value, and a positive one lies on the side away from zero. With p or d spin, much of r²SCAN's and PBEsol's difference from HSE06 in a is this error in the core's treatment, so b and the atoms' spins compare the functionals more fairly. The field gradients weren't tested in that way. Quadrupole couplings of B, Zn, Ga, Ge and In may be somewhat off. Searching 47 defects again, with three times the random moves, found a state that was over 0.1 eV lower at 5 of their 154 stable charges (3%), all in oxides.", "definitions": "Couplings are for H = S·A·I, with the state's whole spin S, and include the sign of the isotope's magnetic moment. The isotropic part a is the contact term. The axial part b is half of the dipolar principal value of largest size, so an axial tensor has a + 2b along its axis and a − b across it. At g = 2, 28.0 MHz splits a line by 1 mT. Vzz is the electric field gradient's principal value of largest size, and η is |Vxx − Vyy|/|Vzz|. In the methods other than HSE06, b and Vzz are from the principal values whose axes lie nearest to HSE06's. An atom's spin is the net spin, in electrons, of all the space that is nearer to it than to any other atom, so a vacancy's is shared among its neighbours. The parts by angular momentum are those within its PAW sphere, which misses much of a diffuse orbital and can take in some of a neighbour's. Places are in Å from the defect's middle. They and the axes are in the Cartesian frame of the primitive cell below. A small v is a vacancy.", "notes": ["In the search this charge was never the lowest, at any Fermi level in the gap, so it would be seen only out of equilibrium, as after light or irradiation."], "structure_in_HSE06": {"in_words": "One As lies 0.74 Å from a 3-fold site of O, with 1 O at 1.83 Å and 2 Ga at 2.31 to 2.48 Å. Of the host's other atoms, these have drawn apart: Ga–O from 1.94 to 2.71 Å.", "atoms_as_element_x_y_z_spin": ["As 0.00 0.00 0.00 0.56", "O 1.49 -0.92 -0.53 0.05", "Ga -1.24 0.20 -1.94 0.01", "Ga -1.00 -1.45 1.75 0.06", "O 1.82 1.75 -0.85 0.08"]}, "spin_on_all_atoms_by_element": {"HSE06": {"As": 0.56, "Ga": 0.11, "O": 0.33}, "DD-PBE0": {"As": 0.56, "Ga": 0.11, "O": 0.33}, "r²SCAN": {"As": 0.54, "Ga": 0.1, "O": 0.36}, "PBEsol": {"As": 0.5, "Ga": 0.12, "O": 0.39}}, "isotopes": {"⁷⁵As": {"I": "3/2", "γ/2π_MHz/T": 7.315, "Q_barn": 0.314, "natural_abundance_percent": 100.0, "tests_on_radicals": {"with s-like spin": {"all_electron_a_in_HSE06_MHz": 1127, "VASP's_error_percent": {"HSE06": 2, "r²SCAN": -3, "PBEsol": 3}}, "with pure p spin": {"all_electron_a_in_HSE06_MHz": -25.0, "VASP's_error_percent": {"HSE06": 43, "r²SCAN": 218, "PBEsol": -30}}, "VASP's_error_in_b_in_HSE06_percent": 1}}, "⁶⁹Ga": {"I": "3/2", "γ/2π_MHz/T": 10.248, "Q_barn": 0.171, "natural_abundance_percent": 60.108, "tests_on_radicals": {"with s-like spin": {"all_electron_a_in_HSE06_MHz": 1783, "VASP's_error_percent": {"HSE06": -1, "r²SCAN": -3, "PBEsol": 0}}, "with pure p spin": {"all_electron_a_in_HSE06_MHz": -310, "VASP's_error_percent": {"HSE06": 22, "r²SCAN": 31, "PBEsol": 5}}, "VASP's_error_in_b_in_HSE06_percent": -2}}, "¹⁷O": {"I": "5/2", "γ/2π_MHz/T": -5.774, "Q_barn": -0.0256, "natural_abundance_percent": 0.038, "tests_on_radicals": {"with s-like spin": {"all_electron_a_in_HSE06_MHz": -275, "VASP's_error_percent": {"HSE06": 3, "r²SCAN": 15, "PBEsol": 6}}, "with pure p spin": {"all_electron_a_in_HSE06_MHz": -58.8, "VASP's_error_percent": {"HSE06": 5, "r²SCAN": 69, "PBEsol": 19}}, "VASP's_error_in_b_in_HSE06_percent": 2}}}, "about_the_shells": "No symmetry was imposed on the runs. The approximate point group has those of the crystal's operations that keep the nearby atoms within 0.07 Å (0.2 Å in a flexible network, if its bonds match), and the main spins and their couplings within 15%, in HSE06 or on a mesh if one was run. Spins and tensors are averaged over it, since the supercell and its k-point often have less symmetry than the defect. Where they split like nuclei by more than that, the group found is too low. A shell is the nuclei of one element that lie about as far from the defect's middle and whose principal values match within about 5% of the largest, by symmetry or by chance. Its values are their mean, and its place, neighbours and axis are those of one of them. Only the defect's own atoms, those with the most spin and the most strongly coupled are given, and none that lies nearly as close to the defect's image in the next cell. The values are for one frozen structure, whose spin can be gathered on fewer atoms than ESR finds. A real centre that hops or tunnels between like distortions shows their average, and one on another of the host's sites may differ.", "approximate_point_group": "C1", "shells": [{"nucleus": "⁷⁵As", "count": 1, "role": "the defect's own and the one with the most spin in HSE06", "place_Å": "0.00 0.00 0.00", "neighbours": "1 O at 1.83 Å and 2 Ga at 2.31 to 2.48 Å", "spin_on_each_atom": {"HSE06": 0.563, "DD-PBE0": 0.565, "r²SCAN": 0.54, "PBEsol": 0.497}, "spin_in_its_sphere_in_HSE06": {"s": 0.009, "p": 0.335, "d": 0.004}, "isotropic_a_MHz": {"HSE06": 59.5, "DD-PBE0": 49.2, "r²SCAN": 85.1, "PBEsol": 45.7}, "axial_b_MHz": {"HSE06": 240, "DD-PBE0": 241, "r²SCAN": 235, "PBEsol": 212}, "principal_values_in_HSE06_MHz": [539, -186, -175], "axis_of_b_in_HSE06": "0.46 0.89 0.03", "quadrupole_coupling_eQVzz/h_MHz": {"HSE06": -341, "DD-PBE0": -342, "r²SCAN": -329, "PBEsol": -308}, "η_in_HSE06": 0.58}, {"nucleus": "⁶⁹Ga", "count": 1, "place_Å": "-1.00 -1.45 1.75", "from_the_nearest_atom_with_the_most_spin_Å": 2.48, "neighbours": "5 O at 1.91 to 2.07 Å and 1 As at 2.48 Å", "spin_on_each_atom": {"HSE06": 0.065, "DD-PBE0": 0.065, "r²SCAN": 0.063, "PBEsol": 0.061}, "spin_in_its_sphere_in_HSE06": {"s": 0.012, "p": 0.02, "d": 0.012}, "isotropic_a_MHz": {"HSE06": 210, "DD-PBE0": 211, "r²SCAN": 212, "PBEsol": 234}, "axial_b_MHz": {"HSE06": 18.5, "DD-PBE0": 18.7, "r²SCAN": 18.1, "PBEsol": 16.8}, "principal_values_in_HSE06_MHz": [247, 193, 191], "axis_of_b_in_HSE06": "-0.30 -0.64 0.71", "quadrupole_coupling_eQVzz/h_MHz": {"HSE06": -10.9, "DD-PBE0": -10.9, "r²SCAN": -11.3, "PBEsol": -11.0}, "η_in_HSE06": 0.74}, {"nucleus": "¹⁷O", "count": 1, "place_Å": "1.82 1.75 -0.85", "from_the_nearest_atom_with_the_most_spin_Å": 2.66, "neighbours": "3 Ga at 1.86 to 1.96 Å", "spin_on_each_atom": {"HSE06": 0.076, "DD-PBE0": 0.076, "r²SCAN": 0.082, "PBEsol": 0.085}, "spin_in_its_sphere_in_HSE06": {"s": 0.005, "p": 0.058}, "isotropic_a_MHz": {"HSE06": -41.0, "DD-PBE0": -41.3, "r²SCAN": -44.8, "PBEsol": -35.7}, "core's_part_of_a_in_HSE06_MHz": 9.32, "axial_b_MHz": {"HSE06": -11.8, "DD-PBE0": -11.7, "r²SCAN": -12.7, "PBEsol": -12.5}, "principal_values_in_HSE06_MHz": [-64.5, -29.4, -29.0], "axis_of_b_in_HSE06": "0.85 0.29 -0.43", "quadrupole_coupling_eQVzz/h_MHz": {"HSE06": 4.5, "DD-PBE0": 4.5, "r²SCAN": 4.28, "PBEsol": 4.23}, "η_in_HSE06": 0.72}, {"nucleus": "¹⁷O", "count": 1, "place_Å": "-0.61 -2.86 0.42", "from_the_nearest_atom_with_the_most_spin_Å": 2.96, "neighbours": "3 Ga at 1.84 to 1.98 Å", "spin_on_each_atom": {"HSE06": 0.066, "DD-PBE0": 0.066, "r²SCAN": 0.068, "PBEsol": 0.069}, "spin_in_its_sphere_in_HSE06": {"s": 0.005, "p": 0.049}, "isotropic_a_MHz": {"HSE06": -39.4, "DD-PBE0": -39.7, "r²SCAN": -41.3, "PBEsol": -35.1}, "core's_part_of_a_in_HSE06_MHz": 7.8, "axial_b_MHz": {"HSE06": -9.97, "DD-PBE0": -9.96, "r²SCAN": -10.5, "PBEsol": -9.98}, "principal_values_in_HSE06_MHz": [-59.3, -29.4, -29.4], "axis_of_b_in_HSE06": "-0.02 1.00 0.05", "quadrupole_coupling_eQVzz/h_MHz": {"HSE06": 5.59, "DD-PBE0": 5.57, "r²SCAN": 5.43, "PBEsol": 5.51}, "η_in_HSE06": 0.48}, {"nucleus": "⁶⁹Ga", "count": 1, "place_Å": "-1.24 0.20 -1.94", "from_the_nearest_atom_with_the_most_spin_Å": 2.31, "neighbours": "3 O at 1.80 to 1.84 Å and 1 As at 2.31 Å", "spin_on_each_atom": {"HSE06": 0.005, "DD-PBE0": 0.005, "r²SCAN": 0.004, "PBEsol": 0.008}, "spin_in_its_sphere_in_HSE06": {"s": -0.003, "p": -0.004, "d": 0.003}, "isotropic_a_MHz": {"HSE06": -53.0, "DD-PBE0": -52.2, "r²SCAN": -53.1, "PBEsol": -40.9}, "axial_b_MHz": {"HSE06": 1.67, "DD-PBE0": 1.68, "r²SCAN": 1.72, "PBEsol": 1.53}, "principal_values_in_HSE06_MHz": [-56.1, -53.1, -49.6], "quadrupole_coupling_eQVzz/h_MHz": {"HSE06": 22.5, "DD-PBE0": 22.6, "r²SCAN": 20.7, "PBEsol": 20.5}, "η_in_HSE06": 0.56}, {"nucleus": "¹⁷O", "count": 1, "place_Å": "0.95 1.76 2.27", "from_the_nearest_atom_with_the_most_spin_Å": 3.03, "neighbours": "4 Ga at 1.89 to 2.14 Å", "spin_on_each_atom": {"HSE06": 0.035, "DD-PBE0": 0.035, "r²SCAN": 0.037, "PBEsol": 0.039}, "spin_in_its_sphere_in_HSE06": {"s": 0.002, "p": 0.026}, "isotropic_a_MHz": {"HSE06": -16.5, "DD-PBE0": -16.6, "r²SCAN": -17.7, "PBEsol": -14.9}, "core's_part_of_a_in_HSE06_MHz": 4.19, "axial_b_MHz": {"HSE06": -5.51, "DD-PBE0": -5.49, "r²SCAN": -5.88, "PBEsol": -5.72}, "principal_values_in_HSE06_MHz": [-27.5, -11.1, -10.8], "axis_of_b_in_HSE06": "0.39 0.39 0.84", "quadrupole_coupling_eQVzz/h_MHz": {"HSE06": -2.67, "DD-PBE0": -2.67, "r²SCAN": -2.58, "PBEsol": -2.6}, "η_in_HSE06": 0.2}, {"nucleus": "¹⁷O", "count": 1, "place_Å": "1.49 -0.92 -0.53", "from_the_nearest_atom_with_the_most_spin_Å": 1.83, "neighbours": "1 As at 1.83 Å and 2 Ga at 1.93 to 2.13 Å", "spin_on_each_atom": {"HSE06": 0.049, "DD-PBE0": 0.049, "r²SCAN": 0.055, "PBEsol": 0.057}, "spin_in_its_sphere_in_HSE06": {"s": 0.001, "p": 0.037}, "isotropic_a_MHz": {"HSE06": -6.04, "DD-PBE0": -6.13, "r²SCAN": -10.6, "PBEsol": -3.52}, "core's_part_of_a_in_HSE06_MHz": 6.67, "axial_b_MHz": {"HSE06": -9.87, "DD-PBE0": -9.85, "r²SCAN": -9.79, "PBEsol": -10.2}, "principal_values_in_HSE06_MHz": [-25.8, 5.33, 2.33], "axis_of_b_in_HSE06": "0.54 0.83 0.17", "quadrupole_coupling_eQVzz/h_MHz": {"HSE06": -6.45, "DD-PBE0": -6.46, "r²SCAN": -6.43, "PBEsol": -5.84}, "η_in_HSE06": 0.88}, {"nucleus": "⁶⁹Ga", "count": 1, "place_Å": "2.30 1.78 0.95", "from_the_nearest_atom_with_the_most_spin_Å": 3.06, "neighbours": "4 O at 1.82 to 1.89 Å", "spin_on_each_atom": {"HSE06": 0.004, "DD-PBE0": 0.004, "r²SCAN": 0.003, "PBEsol": 0.005}, "spin_in_its_sphere_in_HSE06": {"s": -0.001, "p": -0.002}, "isotropic_a_MHz": {"HSE06": -22.7, "DD-PBE0": -23.1, "r²SCAN": -24.8, "PBEsol": -16.3}, "axial_b_MHz": {"HSE06": 0.74, "DD-PBE0": 0.74, "r²SCAN": 0.72, "PBEsol": 0.72}, "principal_values_in_HSE06_MHz": [-23.7, -23.3, -21.3], "axis_of_b_in_HSE06": "0.32 0.94 0.13", "quadrupole_coupling_eQVzz/h_MHz": {"HSE06": 15.1, "DD-PBE0": 15.1, "r²SCAN": 14.9, "PBEsol": 14.9}, "η_in_HSE06": 0.32}], "agreement_between_methods": {"about": "Each is against HSE06. The overlap is 1 − Σ|s − s′|/Σ(|s| + |s′|) over all atoms, and is 1 where their spins are the same. The counts and the mean are over the shells above that have a principal value of 5 MHz or more in HSE06, and the mean is of the changes' sizes, in the principal value whose axis lies nearest to that of HSE06's largest. DD-PBE0 has nearly HSE06's share of exact exchange in this host, so their agreement is little test.", "DD-PBE0": {"overlap_of_the_atoms'_spins": 1.0, "shells_with_the_same_sign_of_a": "8 of 8", "same_strongest_shell": true, "mean_change_in_the_largest_principal_value_percent": 1}, "r²SCAN": {"overlap_of_the_atoms'_spins": 0.97, "shells_with_the_same_sign_of_a": "8 of 8", "same_strongest_shell": true, "mean_change_in_the_largest_principal_value_percent": 6}, "PBEsol": {"overlap_of_the_atoms'_spins": 0.93, "shells_with_the_same_sign_of_a": "8 of 8", "same_strongest_shell": true, "mean_change_in_the_largest_principal_value_percent": 12}}, "host_crystal": {"space_group": "C2/m", "primitive_cell_Å": ["0.0000 3.0398 0.0000", "-1.3888 0.0000 5.6410", "6.1283 -1.5199 0.0022"], "supercell_matrix": [[-2, -2, -1], [-4, 1, 0], [1, -1, -2]], "nearest_image_Å": 12.6}, "run_times": ["a rough start in PBEsol or PBEsol+U, an HSE06 relaxation, and the couplings in HSE06 and then in the three other methods, in VASP (170 atoms): 6,740 s on 32 vCPUs (AMD EPYC)."]}